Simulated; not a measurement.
{"formula": "Ca2Ti3O8", "space_group": "P6_3mc", "property": "refractive index and optical absorption", "method": {"name": "r²SCAN by independent particles, moved to HSE06's gap, without excitons, local fields, phonons or spin–orbit coupling", "program": "dft", "known_error": "In our tests on 54 crystals with direct gaps over 1.2 eV, it missed the refractive index measured below the gap by 3% on average, while Abbe numbers were about a quarter too high, and absorption near the edge was often only half the measured."}, "notes": ["The onsets share the error of HSE06's gap. In our tests on 35 oxides of early transition metals to which it gave over 4 eV, HSE06's gap was always wider than the measured one, mostly an edge of absorption, by 1.0 eV on average.", "The remaining notes are on the crystal's structure and ground state.", "The gap in r²SCAN is typically 20 to 30% too narrow, by our tests."], "caution": "The crystal's structure or ground state is in some doubt; see the notes after the results.", "values": {"refractive_index_at_long_wavelengths": 2.07, "electronic_permittivity": 4.27, "refractive_index_at_589_nm": 2.13, "refractive_index_at_589_nm_by_polarisation": {"across c": 2.2, "along c": 1.98}, "birefringence_at_long_wavelengths": 0.196, "birefringence_at_589_nm": 0.222, "abbe_number": 23, "onset_of_direct_absorption_at_1_per_μm_eV": 4.46, "onset_above_band_gap_eV": 0.29, "onset_of_direct_absorption_at_10_per_μm_eV": 4.5, "direct_absorption_at_589_nm_per_μm": 0, "efficiency_of_an_ideal_solar_cell_0.5_μm_thick_by_direct_absorption_percent": 0.0}, "structure": {"cell": {"a": 6.039, "c": 10.481}, "sites": [["Ca", "2b", "1/3", "2/3", 0], ["Ca", "2b", "1/3", "2/3", 0.4056], ["Ti", "6c", 0.163, 0.837, 0.6846], ["O", "2a", 0, 0, 0.0859], ["O", "2b", "1/3", "2/3", 0.785], ["O", "6c", 0.1558, 0.8442, 0.2748], ["O", "6c", 0.4772, 0.5228, 0.5804]], "relaxed_in": "r²SCAN", "starting_structure": "a calculated one from the Materials Project"}, "ground_state": {"method": "r²SCAN", "program": "dft", "energy_above_hull_meV_per_atom": 116, "magnetic_order": "none"}, "notes_on_the_results": {"notes": ["Every transition is moved up by 1.24 eV, which makes the least direct gap 4.46 eV, as in HSE06. The band gap in HSE06 is 4.17 eV, and without phonons nothing is absorbed between the two.", "The transition across r²SCAN's least direct gap, at M, is weak: its Kane energy 2|p|²/m is 0.19 eV, as a mean over polarisations (0.28 across c and 0.00 along c). That is summed over the 2 transitions within about 0.03 eV of the lowest. The first transition at that point whose mean Kane energy is 1 eV or more lies 0.79 eV higher. But absorption is strong just above that gap, so the transition across the least direct gap doesn't describe the edge.", "The polarisations' onsets lie close together: their spread, from where one reaches 1 per μm to where all do, is 0.05 eV.", "Up to 11 eV, the mean ε₂, smoothed by 0.1 eV, has peaks of 7.2 at 5.4 eV, 6.8 at 8.3 eV and 4.1 at 10.3 eV.", "The remaining notes are on the crystal's structure and ground state.", "Another structure of this formula, one from the Materials Project in space group C2/m, lies 107 meV per atom below the crystal."]}, "run_times": {"this_property": ["HSE06 single point with band energies (26 atoms, 48 k-points, bands at 5 k-points): 75 s on 16 vCPUs (AMD EPYC).", "r²SCAN single point with independent-particle optics, 2 runs (26 atoms, 75 k-points): 35 s (1 k-point for the optics, 90 empty bands) and 15 min (124 empty bands, k·p interpolation between the k-points) on 4 vCPUs (AMD EPYC).", "Together these used 82 vCPU-minutes."]}}